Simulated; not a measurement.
{"formula": "TiNbPdCu", "space_group": "P4mm", "property": "plasma frequency and Fermi velocity", "method": {"name": "r²SCAN", "program": "The DFT code and BoltzTraP2 26.3.1", "known_error": "In our tests on 28 metals, its plasma frequencies missed the measured ones by 13% in the median and were mostly too high, most of all in the magnets Fe and FeSn, at 1.7 and 2.6 times the measured."}, "notes": ["BoltzTraP2 interpolated the bands from 312 irreducible k-points. The sums over the Fermi surface are at 300 K, without spin–orbit coupling. The plasma frequency is Drude's, unscreened. All electrons are taken to have one mean free path λ, which isn't calculated. Correlations that make electrons heavier are left out."], "values": {"plasma_frequency_eV": 4.26, "rms_fermi_velocity_1e5_m_per_s": 4.19, "resistivity_times_mean_free_path_1e-16_ohm_m2": 11.9, "lowest_plasma_frequency_eV": 3.58, "highest_plasma_frequency_eV": 4.56, "resistivity_times_mean_free_path_along_best_axis_1e-16_ohm_m2": 10.2, "resistivity_times_mean_free_path_along_worst_axis_1e-16_ohm_m2": 17.9}, "structure": {"cell": {"a": 3.164, "c": 6.103}, "sites": [["Ti", "1a", 0, 0, 0], ["Nb", "1b", 0.5, 0.5, 0.2935], ["Pd", "1b", 0.5, 0.5, 0.7676], ["Cu", "1a", 0, 0, 0.5317]], "relaxed_in": "r²SCAN", "starting_structure": "a calculated one from the Alexandria database"}, "ground_state": {"method": "r²SCAN", "program": "dft", "energy_above_hull_meV_per_atom": 87, "magnetic_order": "none"}, "notes_on_the_results": {"notes": ["The plasma frequency is 4.56 eV in the ab plane and 3.58 along c, with a root mean square of 4.26. On their own k-mesh, these sums have 0.60 states per eV and atom at the Fermi level.", "The resistivity times λ is 10.2 × 10⁻¹⁶ Ω m² in the ab plane and 17.9 along c, with a harmonic mean of 11.9."]}, "run_times": {"this_property": ["r²SCAN single point with band energies, 3 runs (4 atoms, 810 k-points): from 15 s (bands at 126 k-points) to 24 s (bands at 320 k-points) on 4 vCPUs, summing to 55 s.", "BoltzTraP2, band interpolation and Boltzmann transport, 2 runs (4 atoms, 3 bands): 3 s (126 irreducible k-points) and 5 s (312 irreducible k-points) on 4 vCPUs (Intel Xeon).", "Together these used 4.2 vCPU-minutes."]}}